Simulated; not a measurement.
{"fragment": "BH2F", "formula": "BH2F", "face": "Rh(100)", "about": "Part of a network of reactions for the thermal atomic layer deposition of Rh on itself. The slab was cut from the crystal at rev-vdW-DF2's lattice (a = 3.811 Å), and is 7.6 Å thick, with its lowest 60% of atoms held. In rev-vdW-DF2 its surface energy is 14% above that of the lowest face that was tried, (111). In rev-vdW-DF2's tests of this slab with Cl, CO and an adatom, a finer k-mesh than the energies' moved an energy of adsorption by up to 0.01 eV (0.6%), a wider cell (where the site was the same) by 0.007 eV (0.4%), and more held layers by 0.02 eV (1.1%), where the percentages are of those energies' mean size.", "method": "Plane-wave PAW DFT. rev-vdW-DF2 made the structures and vibrations, from starts that learned potentials proposed, and r²SCAN+rVV10, optB88-vdW and RPBE are single points on those structures. optB88-vdW is close kin to rev-vdW-DF2, so their agreement shows little, and RPBE has no dispersion, so it binds large fragments too weakly. A star marks what is adsorbed. Each fragment is alone in its cell on a clean face, where a film that grows is crowded and rough. Energies are electronic, with no zero-point energy unless they say so. The slab is Rh80, with its lowest 48 atoms held, in a cell of 1.16 nm² by 25 Å, with a dipole correction. Its k-mesh is 2×2 shifted for structures and 3×3 for energies, which are extrapolated from a Gaussian smearing of 0.2 eV. Each energy had a search for lower electronic states. rev-vdW-DF2's also tested for a magnet, and the other methods have spin only where it found one. Free molecules and solids were relaxed in rev-vdW-DF2 too, in cells and meshes of their own, and each method has one cutoff for them and the slab. Atoms count as bonded within 1.22 times the sum of their covalent radii plus 0.1 Å, and hollows of different stacking aren't told apart. Wavenumbers are with the slab held still, so by the reduced mass the stretch of a bond to one of its atoms is too low, by up to about half where that atom is much the lighter.", "search": "The learned potential PET-MAD relaxed 40 starts, which were made by docking it at random sites. It then tried 16 changes to the lowest. Another learned potential relaxed 96 more starts. DFT relaxed 5 of the proposed structures. Its state came from none of those searches' starts, but from a second search or a saddle's descent.", "known_errors": ["Against 9 binding energies of H, O and small molecules on Ru, Rh and Ir, derived from measurements, the mean absolute error was 0.33 eV (29% of the mean size) in rev-vdW-DF2, 0.49 (43%) in r²SCAN+rVV10, 0.33 (29%) in optB88-vdW and 0.29 (25%) in RPBE. In rev-vdW-DF2, all of them were too strong. RPBE's error is mostly that of NH₃ and two alkanes, which it binds too weakly or not at all. In rev-vdW-DF2, 7 differences between them of over 0.2 eV (0.61 on average) were 25% off, and 100% had the right sign. So rev-vdW-DF2 missed our pass mark (0.2 eV and 25%, with differences under 50% off and 85% right in sign). Trends between faces are barely tested. No measured case had a halogen, a precursor or a large ligand, or was on Mo or a compound.", "A random 75 early fragments were searched again, about three times as hard and from another seed. In rev-vdW-DF2 that found a state over 0.1 eV lower (3% of a mean formation energy) in 6 of them, by at most 0.8 eV. The larger ones among them had had about 50 to 65 starts on PET-MAD, where later ones have 112."], "first_starts_that_became_something_else_on_PET-MAD": {"BF* + 2 H*": 38}, "adsorption_energy_eV": {"reaction": "BH2F(g) → BH2F*", "rev-vdW-DF2": -0.1, "r²SCAN+rVV10": -0.14, "optB88-vdW": -0.14, "RPBE": 0.04, "range": "0.18 eV, 171% of their mean size (0.04 eV without RPBE)", "signs": "differ, but only by RPBE's"}, "formation_energy_eV": {"reaction": "BH3(g) + HF(g) → BH2F* + H2(g)", "rev-vdW-DF2": -1.52, "r²SCAN+rVV10": -1.57, "optB88-vdW": -1.59, "RPBE": -1.27, "range": "0.32 eV, 22% of their mean size (0.07 eV without RPBE)", "signs": "agree"}, "desorption": {"about": "Whole, by detailed balance with an ideal gas, assuming that every collision sticks with no barrier, on 15 sites a nm². It may react sooner. The adsorbate's atoms vibrate harmonically on a rigid slab, with imaginary modes and those under 50 cm⁻¹ raised to that, which understates the entropy of what is loosely bound.", "°C": [200, 300, 400], "rev-vdW-DF2_zero_point_change_on_adsorbing_eV": 0.02, "free_energy_of_adsorption_at_10_Pa_eV": {"rev-vdW-DF2": [0.82, 0.99, 1.17], "r²SCAN+rVV10": [0.77, 0.95, 1.12], "optB88-vdW": [0.78, 0.95, 1.12]}, "log10_rate_constant_per_s": {"rev-vdW-DF2": [12.9, 12.9, 12.8], "r²SCAN+rVV10": [12.4, 12.5, 12.5], "optB88-vdW": [12.4, 12.5, 12.5], "range": [0.5, 0.4, 0.3]}, "unbound_at_this_structure_or_too_weakly_bound_for_a_rate_in": ["RPBE"]}, "in_rev-vdW-DF2": {"bonded": "no bond to the slab", "bonds_to_the_slab_Å": "none, and the nearest contact is 3.59 Å", "own_bonds_Å": {"B1–H2": 1.2, "B1–H3": 1.2, "B1–F4": 1.33}, "bader_charge_e": -0.02, "bader_charges_e": {"B1": 2.0, "H2": -0.59, "H3": -0.59, "F4": -0.84}, "work_function_eV": {"clean": 5.37, "with_it": 5.12}, "largest_move_of_a_slab_atom_Å": 0.0, "wavenumbers_cm-1": "37i 21i 8 29 42 52 987 1045 1136 1298 2510 2616", "structure_Å": "B1 0.00 0.00 4.30; H2 0.97 0.50 4.80; H3 -1.06 -0.12 4.85; F4 0.11 -0.46 3.06"}, "doubts": ["Some of these results are doubtful; see the notes after them."], "notes_on_the_results": {"doubts": ["In DFT 4 of its 5 starts didn't stay whole, and the lowest of those became BF* + 2 H*, so this minimum may be a high and short-lived one, whose energy is no guide to how strongly the face binds it."]}, "run_times": ["a search for a fragment's poses with the learned potential PET-MAD (84 atoms): 304 s on 16 vCPUs (AMD EPYC).", "relaxations with a learned potential, and not DFT (84 atoms): 15 s on one shared H100.", "rev-vdW-DF2 relaxation of a slab, 6 runs (80 to 84 atoms): 48 to 514 s each on 16 vCPUs (AMD EPYC, Intel Xeon).", "rev-vdW-DF2 single point on a slab, with a search for lower electronic states, 3 runs (80 to 84 atoms): 36 to 1,623 s each on 16 vCPUs (AMD EPYC, Intel Xeon).", "r²SCAN+rVV10 single point on a slab, with a search for lower electronic states, 2 runs (80 to 84 atoms): 157 to 180 s each on 16 vCPUs (AMD EPYC).", "optB88-vdW single point on a slab, with a search for lower electronic states, 2 runs (80 to 84 atoms): 60 to 129 s each on 16 vCPUs (AMD EPYC, Intel Xeon).", "RPBE single point on a slab, with a search for lower electronic states, 2 runs (80 to 84 atoms): 56 to 153 s each on 16 vCPUs (AMD EPYC, Intel Xeon).", "rev-vdW-DF2 force constants of an adsorbate by finite differences in the DFT code (84 atoms): 460 s on 16 vCPUs (AMD EPYC)."]}